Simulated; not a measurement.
{"formula": "CaGa2As2", "space_group": "R-3m", "property": "Seebeck coefficient against doping and temperature", "of": {"carriers": "electrons"}, "method": {"name": "Boltzmann equation at a constant relaxation time, on r²SCAN's bands with spin–orbit coupling", "program": "The DFT code and BoltzTraP2 26.3.1", "known_error": "In our tests on 18 doped crystals with gaps under 1 eV in r²SCAN, it missed 76 measured coefficients by 24 μV/K in the median, and nine in ten by under 100. Our checks add no k-points between the lines that a note describes, so a value can occasionally be off by several times what they show, above all where many bands cross near an edge, as in a supercell."}, "notes": ["Each mass is that of one parabolic band with as many electrons and the same conductivity or Seebeck coefficient. Those are of the electrons alone, and count the undoped crystal's own among them.", "The values without an axis are for grains of all orientations side by side.", "While one sign of carrier conducts, the coefficient depends on how the relaxation time changes with energy, and not on its length. The second set of values has scattering in proportion to the density of states, which in doped crystals missed measurements by more, nearly always falling short, and sometimes had the wrong sign.", "Doping only moves the Fermi level in the static crystal's bands, which is crude at 10²¹ per cm³. Phonon drag and polarons are left out, and whether the crystal can be so doped or so heated isn't calculated."], "caution": "Some of these results are doubtful; see the notes after them.", "values": {"net_doping_per_cm3": [1e+18, 1e+19, 1e+20, 1e+21], "seebeck_coefficient_microvolt_per_K": {"300 K": [-372, -218, -77, -43], "600 K": [-37, -265, -163, -80], "900 K": [-19, -138, -226, -113]}, "seebeck_coefficient_with_scattering_by_density_of_states_microvolt_per_K": {"300 K": [null, -167, -33, -25], "600 K": [154, null, -71, -24], "900 K": [119, 99, -76, -27]}, "seebeck_coefficient_by_axis_microvolt_per_K": {"a": {"300 K": [-395, -218, -81, -49], "600 K": [-200, -307, -178, -89], "900 K": [-164, -262, -250, -122]}, "c": {"300 K": [-338, -217, -72, -15], "600 K": [85, -200, -133, -40], "900 K": [97, 6, -170, -70]}}, "conductivity_over_relaxation_time_1e18_per_ohm_m_s": {"300 K": [0.13, 1.2, 11, 72], "600 K": [0.66, 1.2, 9.9, 70], "900 K": [2.1, 2.2, 8.9, 67]}, "conductivity_over_relaxation_time_by_axis_1e18_per_ohm_m_s": {"a": {"300 K": [0.12, 1.1, 10, 89], "600 K": [0.42, 1.1, 9.8, 86], "900 K": [1.4, 1.8, 9.3, 82]}, "c": {"300 K": [0.15, 1.4, 12, 39], "600 K": [1.1, 1.5, 10, 38], "900 K": [3.4, 3.0, 8.1, 36]}}, "undoped_seebeck_coefficient_microvolt_per_K": {"300 K": 104, "600 K": 23, "900 K": -5}, "undoped_seebeck_coefficient_with_scattering_by_density_of_states_microvolt_per_K": {"300 K": 293, "600 K": 160, "900 K": 120}, "undoped_seebeck_coefficient_by_axis_microvolt_per_K": {"a": {"300 K": null, "600 K": -139, "900 K": -148}, "c": {"300 K": null, "600 K": 126, "900 K": 105}}, "undoped_conductivity_over_relaxation_time_1e18_per_ohm_m_s": {"300 K": null, "600 K": 0.68, "900 K": 2.1}, "undoped_conductivity_over_relaxation_time_by_axis_1e18_per_ohm_m_s": {"a": {"300 K": 0.026, "600 K": 0.39, "900 K": 1.4}, "c": {"300 K": null, "600 K": 1.2, "900 K": 3.5}}, "undoped_carriers_of_each_sign_per_cm3": {"300 K": 1.3e+17, "600 K": 2.2e+18, "900 K": 8.2e+18}, "fermi_level_above_the_conduction_band_bottom_eV": {"300 K": [-0.06, 0.01, 0.14, 0.36], "600 K": [-0.12, -0.05, 0.11, 0.35], "900 K": [-0.16, -0.12, 0.05, 0.33]}, "conductivity_mass_in_electron_masses": {"300 K": [0.23, 0.23, 0.26, 0.39], "600 K": [0.26, 0.26, 0.28, 0.4], "900 K": [0.3, 0.3, 0.32, 0.42]}, "seebeck_mass_in_electron_masses": {"300 K": [0.52, 0.52, 0.58, 1.4], "600 K": [0.61, 0.62, 0.74, 1.4], "900 K": [0.82, 0.82, 0.93, 1.4]}, "highest_power_factor_over_relaxation_time_1e10_W_per_m_K2_s": {"300 K": 16, "600 K": 47, "900 K": 85}, "doping_at_that_power_factor_per_cm3": {"300 K": 6e+20, "600 K": 7e+20, "900 K": 9e+20}, "seebeck_coefficient_at_that_power_factor_microvolt_per_K": {"300 K": -59, "600 K": -94, "900 K": -117}, "with_a_coefficient_of_at_least_100_microvolt_per_K": {"highest_power_factor_over_relaxation_time_1e10_W_per_m_K2_s": {"300 K": 7.0, "600 K": 46}, "doping_at_that_power_factor_per_cm3": {"300 K": 4e+19, "600 K": 6e+20}, "seebeck_coefficient_at_that_power_factor_microvolt_per_K": {"300 K": -129, "600 K": -101}}, "gap_of_these_bands_eV": 0.17}, "structure": {"cell": {"a": 3.987, "c": 24.966}, "sites": [["Ca", "3a", 0, 0, 0], ["Ga", "6c", 0, 0, 0.4513], ["As", "6c", 0, 0, 0.2564]], "relaxed_in": "r²SCAN", "starting_structure": "a calculated one from the Materials Project"}, "ground_state": {"method": "r²SCAN", "program": "dft", "energy_above_hull_meV_per_atom": 0, "magnetic_order": "none"}, "notes_on_the_results": {"notes": ["The undoped crystal's own electrons and holes change the coefficient by 10 μV/K or more up to 10¹⁸ per cm³ at 300 K, up to 10¹⁹ at 600 K and up to 10¹⁹ at 900 K, and the second set's often at heavier doping and lower temperature too. Those values hang on the gap, and on giving electrons and holes the same relaxation time. r²SCAN usually makes a gap too narrow. HSE06 gives these bands a gap of 0.38 eV.", "The bands have a gap of 0.17 eV, against a gap of 0.18 eV without spin–orbit coupling.", "Within 0.3 eV of their bottom, the conduction bands have minima at the zone-boundary point k = (0.5, 0, 0.5) (3 valleys), at the zone-boundary point k = (0, 0, 1.5) (one valley, 0.05 eV higher) and at the zone-boundary point k = (0, 0.5, 1) (3 valleys, 0.25 eV higher). Here k is in the reciprocal axes of the conventional cell. Valleys with a barrier of under 15 meV between them count as one. Where two bands cross, the interpolation can make the crossing look like a valley.", "The sums count the calculated bands' states within 1.2 eV of the band edges, with BoltzTraP2's limit on the Fermi function's argument (fd._FD_XMAX) set to 60. For the second set, our script finds the mean squared velocity at each energy in bins of 0.005 meV, on up to eight randomly shifted k-meshes.", "BoltzTraP2 interpolated the bands from 1,065 k-points that symmetry leaves distinct, and misses further points near the edges by about 1 meV. The crystal's lattice planes lie up to 8.3 Å apart, so each k-point near a band edge was put on a line of 16 across the zone, at right angles to those planes. As a check, the sums were repeated with lines of half as many, and with a Fourier series that is smoother from one line to the next, and on a coarser mesh of the interpolated bands, each time with other random shifts. That changes the given tables of Seebeck coefficients and conductivities by 5% or less, with a coefficient's size taken as at least 86 μV/K and at most 500. Any that it changes by over 5%, or doesn't give, is null, as is an axis's coefficient wherever its conductivity is. So is any mass or power factor that rests on one, or itself changes by over 10%, or whose best doping isn't settled.", "The undoped values hang on the gap, and the coefficient above all on the assumption that electrons and holes have the same relaxation time. At 900 K the two sets disagree even in its sign, so the bands alone don't settle it.", "The highest power factor is sought among the dopings of 10¹⁷ to 10²¹ per cm³ that give the coefficient the carriers' own sign, and leave the Fermi level within 0.5 eV of the gap. At 300 and 600 K its coefficient is under 100 μV/K in size, so the carriers' own conduction of heat would leave a poor thermoelectric.", "The remaining notes are on the crystal's structure and ground state.", "In r²SCAN, a gap as narrow as this crystal's is often half the real one, or less."]}, "run_times": {"this_property": ["r²SCAN+SOC single point with band energies, 3 runs (5 atoms, 200 k-points): from 8 s (bands at 48 k-points) to 12 s (bands at 99 k-points) on 16 vCPUs (AMD EPYC), summing to 31 s.", "r²SCAN+SOC single point with band energies, 5 runs (5 atoms, 200 k-points): from 16 s (bands at 11 k-points) to 6.7 min (bands at 215 k-points) on 4 vCPUs, summing to 14 min.", "BoltzTraP2, band interpolation and Boltzmann transport, 4 runs (5 atoms, 4 bands): from 23 s to 60 s (both of those: 1,065 irreducible k-points) on 4 vCPUs (Intel Xeon), summing to 2.7 min.", "BoltzTraP2, band interpolation and search for valleys (5 atoms, 4 bands, 209 irreducible k-points): 11 s on 4 vCPUs (AMD EPYC).", "Together these used 75 vCPU-minutes."]}}